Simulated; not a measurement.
{"formula": "MnRuPdAl", "space_group": "F-43m", "property": "optical response and colour of a metal", "method": {"name": "r²SCAN", "program": "dft", "known_error": "In our tests on 21 metals, its reflectance near 633 nm missed the measured one by 4 percentage points in the median, but by 19 to 28 in copper, TiN and AuAl₂, and in an earlier test by 38 in VN."}, "notes": ["The spectrum is that of independent particles, without local fields or spin–orbit coupling. The free electrons' damping isn't calculated, but taken as 0.1 eV. The transitions between bands are smeared by 0.1 eV, and their lifetimes, which would smooth peaks and dips, are left out.", "A reflectance is a flat surface's at normal incidence, and the colour is that of its mirror reflection in daylight. They and ε are means over polarisations. The film is free-standing and has that mean ε, and the sunlight is AM1.5G. The sphere is far smaller than the wavelength, and a value for a range is a mean over photon energy.", "These are the figures of the magnetic order that is given, and can change much with that order. The plasma energy and colour can be far off if the moments are false. Its magnetic order, with its orbitals, has less symmetry than the structure, and so adds to any difference between polarisations. Domains, or warmth, would average that part out.", "The lowest plasmon is taken as the first energy at which ε₁ rises through zero with an ε₂ under 2, or under 5 if that zero is sharp. The strongest peak of energy loss can lie far higher. Over 8 eV ε₁ often grazes zero, so the plasmon can be many eV wide, and another zero could have counted. Its energy hasn't been tested against measurement.", "The remaining notes are on the crystal's structure and ground state.", "r²SCAN can give a metal moments that are too large, or that the real one lacks, and can choose the wrong order."], "caution": "The crystal's structure or ground state is in some doubt; see the notes after the results.", "values": {"unscreened_plasma_energy_of_free_electrons_eV": 3.59, "lowest_plasmon_eV": 17.8, "interband_onset_eV": null, "reflectance_percent": {"450 nm": 49, "550 nm": 50, "633 nm": 48, "650 nm": 48}, "permittivity_at_633_nm": {"ε1": 4.9, "ε2": 18}, "interband_ε2": {"0.5 eV": 55, "0.75 eV": 40, "1 eV": 31, "1.25 eV": 30, "1.5 eV": 24, "2 eV": 18, "3 eV": 16, "5 eV": 6.9}, "colour_CIELAB": {"L*": 76, "a*": -2, "b*": 0, "C*": 2}, "sunlight_absorbed_by_an_opaque_piece_percent": 45, "daylight_through_a_10_nm_film_percent": 23, "width_of_hyperbolic_range_eV": null, "absorption_of_a_small_sphere_in_water_um2_per_um3": {"400 to 700 nm": 13, "700 to 1350 nm": 5.5}, "mean_interband_ε2_from_800_to_2500_nm": 34}, "structure": {"cell": {"a": 6.052}, "sites": [["Mn", "4a", 0, 0, 0], ["Ru", "4c", 0.25, 0.25, 0.25], ["Pd", "4d", 0.75, 0.75, 0.75], ["Al", "4b", 0.5, 0.5, 0.5]], "relaxed_in": "r²SCAN", "starting_structure": "a calculated one from the Alexandria database"}, "ground_state": {"method": "r²SCAN", "program": "dft", "energy_above_hull_meV_per_atom": 76, "magnetic_order": "antiferromagnetic"}, "notes_on_the_results": {"notes": ["The free electrons' plasma energy is 3.59 eV (3.7 at 35° from c, 3.7 at 44° from a and 3.5 at 55° from a). The mean ε₁ first rises through zero at 0.99 eV, but with an ε₂ of 32 that is too damped to count as a plasmon. The lowest zero that is sharp, or has little loss, is the plasmon at 17.80 eV.", "The mean ε₂ of the transitions between bands is already over 1 at 0.3 eV, the lowest energy that is looked at, so no onset is given. A clear window, in which it stays under 1 just above the plasmon, is looked for only where the plasmon lies under 5 eV.", "At 633 nm, depending on the polarisation, the reflectance runs from 46 to 49%, a contrast of 2 points by the unrounded values.", "The absorption of a small sphere of it in water has no strong, clear peak between 0.5 and 5 eV, but rises to 74 μm² per μm³ by 5 eV. The sphere's plasmon needs ε₁ near −3.5 and a small ε₂.", "From 0.78 eV to 1.76 eV, ε₁ is negative for one polarisation and positive for another, and that is the widest of several such stretches. But to count as hyperbolic it has to be larger in size than ε₂ in both, and no such range is 0.05 eV wide. Within that stretch it comes nearest at 0.87 eV, where ε is −7.8 + 41i at 42° from a and 5.3 + 25i at 55° from b.", "The order of its spins splits polarisations that the structure makes alike, so its contrast between polarisations and any hyperbolic range may owe something to that order, and aren't given as values.", "The remaining notes are on the crystal's structure and ground state.", "In its magnetic order, a distortion shifts atoms by up to 0.01 Å, which is averaged out in the structure that is given."]}, "run_times": {"this_property": ["r²SCAN single point with independent-particle optics (8 atoms, 864 k-points, 118 bands, k·p interpolation between the k-points, spin-polarised): 3.4 min on 4 vCPUs (AMD EPYC)."]}}